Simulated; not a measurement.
{"material": "amorphous SiO₂/largely crystalline HfO₂ with an oxide layer of 50% B and 50% La", "family": "dipole layers between amorphous silica and largely crystalline hafnia", "design": {"dopant": "B", "codopant": "La", "share": 50}, "added_cations_1e14_per_cm2": {"B": 3.63, "La": 3.63}, "method": "Learned potentials made this structure. NEP89 quenched the two films, and PET-MAD relaxed them, and then, with every mass set to 25 u, melted the middle of the stack at 5000 K, held it at 3200 K for 4.5 ps, cooled it to 1400 K in 9 ps and then to 100 K, and relaxed it. r²SCAN at 500 eV (PAW, Γ point, dipole correction) then relaxed it for up to 12 steps, towards 0.12 eV/Å. Atoms tagged 0 stayed where the potentials put them, and those tagged 2 moved as one body. The undoped stacks' and crystalline oxides' values were calculated beforehand in the DFT code, with the same PAW files. A threshold shift is the vacuum step of a blank, which is the same stack with a layer of HfO₂, less this stack's.", "check_against_measurements": "This method missed its check: for six elements, differences between mean shifts were 0.32 V off, where 0.25 was allowed and predicting no change gives 0.44. That supports a large change's direction, and not its size. The other quantities are unchecked.", "limits": "There is no silicon channel, gate metal or fixed charge, and the layer was put at the interface by hand. The potentials have no explicit long-range electrostatics. PET-MAD's energies favour large dipoles more than r²SCAN's do, so it probably exaggerates differences between layers. The slab's free faces can set its gap. The melt's height is fixed by an assumed volume for each oxide, which the added thickness mostly repeats.", "note": "This is one small glass. Its step scatters from glass to glass by 0.6 to 1.2 V, depending on the layer, so only the mean of many is a prediction. A state's shares are as the DFT code divides it among the atoms, and another division would give other shares.", "zero_of_the_shifts": "The blank only adds HfO₂ to HfO₂, which should shift nothing, yet its vacuum step lies 0.26 ± 0.05 V from that of the stack with no layer, for an unknown cause. So the zero of these shifts is unsure by about that much, and those from the blank were mostly more negative than the measured ones.", "threshold_shift_of_all_cells_V": {"mean": -0.439, "standard_error": 0.071, "cells": 127, "mean_from_the_stack_with_no_layer": -0.179}, "r2SCAN": {"vacuum_step_hafnia_less_silica_eV": -0.234, "slab_gap_eV": 4.339, "highest_filled_state_shares": {"Si": 0.0, "O": 0.95, "Hf": 0.05, "La": 0.0, "B": 0.0}, "lowest_empty_state_shares": {"Si": 0.02, "O": 0.34, "Hf": 0.29, "La": 0.35, "B": 0.01}, "threshold_shift_V": -0.728, "largest_force_left_eV_per_angstrom": 0.798, "dopants": {"B": {"effective_coordination_number": 2.69, "oxygen_bond_angstrom": 1.343, "share_of_its_oxygens_on_Si": 0.27, "share_of_its_oxygens_on_Hf": 0.55}, "La": {"effective_coordination_number": 4.77, "oxygen_bond_angstrom": 2.377, "share_of_its_oxygens_on_Si": 0.44, "share_of_its_oxygens_on_Hf": 0.5}}, "Si_O_Si_bridges": 41, "oxygens_on_one_Si": 13, "O_O_bonds": 0}, "structure_from_the_learned_potentials": {"cell_angstrom": [10.5, 10.5, 29.0], "elements": "Si O Si O O Si Si O Si O O O O Si O Si O O O O Si O Si O O Si Si Si O O O O Si O O Si O O O Si O O O Si O Si O O O O O O O Si Si O O O O O O O Si Si Si O Si O O Si O O Hf Hf Hf Hf Hf O O O Hf Hf O Hf Hf O O O O O O Hf O O O O O O Hf Hf O Hf O O O O O O Hf O O O Hf O Hf O Hf Hf O O O O O Hf O Hf O O O O O Hf Hf O Hf Hf O O O O O O O O O La O O La B B O O O O La La O O O B O B O", "tags": "11110010100100000000010111100001010100101010001010110011000111111111001122212222211122112112121211111212111212122212112122121212122112212111212211111111111111111111", "positions_angstrom": [[7.911, 5.177, 8.765], [4.048, 10.242, 10.884], [1.079, 1.039, 12.941], [0.579, 2.208, 13.894], [0.617, 8.298, 5.712], [5.634, 7.336, 8.392], [6.416, 4.313, 13.862], [6.863, 6.361, 8.842], [1.221, 9.694, 15.347], [8.092, 10.269, 7.788], [0.619, 5.64, 5.848], [4.934, 7.98, 9.698], [3.835, 1.949, 5.222], [0.667, 4.243, 6.678], [4.625, 6.351, 7.566], [8.202, 0.136, 6.194], [4.425, 3.103, 7.463], [7.179, 9.641, 5.382], [0.771, 4.534, 8.276], [8.822, 2.155, 8.422], [4.677, 1.736, 8.302], [1.76, 5.753, 12.894], [8.435, 2.931, 7.055], [2.357, 8.636, 9.767], [8.521, 0.258, 15.791], [0.472, 5.704, 11.977], [2.996, 0.985, 10.622], [1.352, 7.004, 6.308], [7.817, 1.752, 6.071], [5.42, 7.312, 5.22], [9.778, 3.491, 6.356], [10.292, 9.323, 10.109], [3.579, 0.453, 5.864], [6.625, 9.895, 13.048], [2.006, 3.444, 6.245], [3.755, 8.617, 10.63], [9.753, 10.49, 5.713], [1.272, 7.04, 7.941], [3.689, 7.916, 12.05], [5.799, 8.831, 5.786], [1.744, 0.626, 9.696], [2.869, 7.014, 5.759], [2.392, 1.501, 12.022], [7.788, 0.97, 8.837], [6.238, 1.427, 8.625], [0.658, 9.84, 6.21], [7.996, 4.378, 10.177], [2.009, 0.063, 5.655], [9.294, 6.009, 8.529], [0.725, 9.852, 7.819], [8.119, 0.446, 10.337], [2.206, 8.419, 15.592], [3.978, 0.544, 7.443], [3.627, 3.347, 6.067], [8.52, 6.424, 13.483], [10.327, 0.648, 11.942], [5.976, 8.555, 7.379], [4.214, 4.76, 5.468], [7.401, 4.099, 7.578], [5.48, 3.576, 12.831], [8.636, 9.072, 12.068], [3.994, 1.985, 9.793], [8.513, 3.974, 11.664], [0.393, 5.993, 8.864], [9.358, 10.156, 11.135], [9.845, 6.705, 12.657], [1.171, 9.654, 9.334], [8.091, 8.377, 16.277], [4.566, 9.791, 5.304], [4.319, 6.324, 5.964], [10.192, 9.086, 15.441], [0.728, 6.173, 10.421], [6.86, 4.418, 22.248], [9.447, 2.665, 23.347], [4.197, 9.668, 23.339], [2.617, 4.453, 18.561], [9.449, 9.665, 23.344], [8.3, 0.919, 23.772], [5.451, 6.166, 21.763], [2.729, 6.167, 21.959], [1.613, 4.418, 22.25], [5.207, 6.155, 19.613], [1.355, 1.032, 20.011], [10.46, 2.654, 19.605], [9.446, 6.164, 23.346], [5.491, 4.421, 23.723], [1.351, 0.541, 16.259], [9.057, 2.963, 17.685], [0.24, 7.92, 23.713], [7.463, 7.691, 13.542], [4.005, 7.856, 19.947], [1.613, 7.918, 22.243], [5.716, 5.639, 14.553], [8.299, 4.418, 23.774], [4.056, 9.039, 17.757], [0.24, 4.414, 23.72], [1.48, 10.186, 13.773], [9.346, 1.014, 19.731], [2.538, 7.78, 18.436], [2.411, 1.073, 17.95], [3.967, 0.725, 19.416], [6.862, 7.913, 22.244], [10.092, 4.306, 11.853], [2.726, 2.67, 21.963], [6.416, 0.82, 20.065], [6.439, 2.936, 18.24], [6.605, 7.868, 20.013], [0.202, 2.66, 21.764], [5.053, 2.549, 19.601], [7.981, 6.164, 21.953], [9.379, 7.912, 20.013], [5.447, 2.676, 21.763], [6.863, 0.918, 22.245], [2.726, 9.669, 21.951], [0.032, 9.747, 19.662], [5.489, 0.92, 23.711], [6.841, 6.861, 15.772], [5.103, 9.609, 19.678], [8.3, 7.911, 23.772], [6.596, 6.228, 17.71], [7.976, 2.67, 21.958], [3.05, 7.922, 23.77], [1.359, 4.42, 20.136], [4.197, 2.67, 23.349], [1.359, 7.809, 20.119], [1.611, 0.918, 22.245], [9.17, 9.553, 18.178], [3.05, 0.916, 23.77], [9.028, 6.187, 18.161], [0.199, 9.669, 21.759], [5.491, 7.918, 23.716], [8.045, 7.934, 18.499], [7.882, 4.458, 18.464], [3.049, 4.421, 23.78], [4.198, 6.168, 23.349], [10.453, 6.158, 19.681], [5.449, 9.664, 21.756], [4.104, 4.424, 19.98], [4.062, 0.825, 16.526], [6.681, 4.706, 20.083], [0.206, 6.163, 21.766], [3.678, 2.814, 18.092], [0.24, 0.913, 23.718], [7.973, 9.665, 21.962], [3.82, 6.088, 18.056], [5.967, 1.427, 12.211], [1.582, 9.605, 18.359], [8.538, 5.956, 15.01], [7.733, 0.958, 18.013], [7.528, 8.962, 12.878], [4.301, 0.982, 15.302], [1.304, 6.12, 18.135], [1.236, 2.804, 18.023], [4.589, 1.123, 14.1], [5.327, 8.227, 15.892], [9.339, 2.445, 15.209], [3.282, 7.056, 14.012], [8.066, 2.561, 12.189], [7.268, 3.415, 14.884], [7.713, 5.099, 12.749], [5.207, 8.887, 17.067], [9.321, 4.363, 19.893], [8.952, 9.447, 15.876], [6.286, 9.353, 17.887]]}, "structure_after_r2SCAN": {"cell_angstrom": [10.5, 10.5, 29.0], "elements": "Si O Si O O Si Si O Si O O O O Si O Si O O O O Si O Si O O Si Si Si O O O O Si O O Si O O O Si O O O Si O Si O O O O O O O Si Si O O O O O O O Si Si Si O Si O O Si O O Hf Hf Hf Hf Hf O O O Hf Hf O Hf Hf O O O O O O Hf O O O O O O Hf Hf O Hf O O O O O O Hf O O O Hf O Hf O Hf Hf O O O O O Hf O Hf O O O O O Hf Hf O Hf Hf O O O O O O O O O La O O La B B O O O O La La O O O B O B O", "tags": "11110010100100000000010111100001010100101010001010110011000111111111001122212222211122112112121211111212111212122212112122121212122112212111212211111111111111111111", "positions_angstrom": [[7.901, 5.169, 8.765], [3.993, 10.28, 10.822], [1.073, 1.355, 12.816], [0.622, 2.59, 13.688], [0.617, 8.298, 5.712], [5.634, 7.336, 8.392], [6.202, 4.545, 13.711], [6.863, 6.361, 8.842], [0.781, 10.061, 15.172], [8.092, 10.269, 7.788], [0.619, 5.64, 5.848], [4.908, 8.004, 9.676], [3.835, 1.949, 5.222], [0.667, 4.243, 6.678], [4.625, 6.351, 7.566], [8.202, 0.136, 6.194], [4.425, 3.103, 7.463], [7.179, 9.641, 5.382], [0.771, 4.534, 8.276], [8.822, 2.155, 8.422], [4.677, 1.736, 8.302], [1.511, 5.981, 12.999], [8.435, 2.931, 7.055], [2.313, 8.676, 9.754], [8.156, 0.711, 15.354], [0.335, 5.87, 11.95], [2.981, 1.044, 10.569], [1.352, 7.004, 6.308], [7.817, 1.752, 6.071], [5.42, 7.312, 5.22], [9.778, 3.491, 6.356], [10.278, 9.454, 10.163], [3.579, 0.453, 5.864], [6.411, 10.017, 12.686], [2.006, 3.444, 6.245], [3.723, 8.655, 10.598], [9.753, 10.49, 5.713], [1.272, 7.04, 7.941], [3.62, 7.955, 12.01], [5.799, 8.831, 5.786], [1.736, 0.702, 9.633], [2.869, 7.014, 5.759], [2.425, 1.679, 11.924], [7.788, 0.97, 8.837], [6.238, 1.427, 8.625], [0.658, 9.84, 6.21], [7.932, 4.325, 10.146], [2.009, 0.063, 5.655], [9.292, 5.991, 8.555], [0.725, 9.852, 7.819], [8.096, 0.534, 10.349], [1.695, 8.778, 15.645], [3.978, 0.544, 7.443], [3.627, 3.347, 6.067], [8.316, 6.64, 13.246], [10.354, 0.965, 11.787], [5.976, 8.555, 7.379], [4.214, 4.76, 5.468], [7.401, 4.099, 7.578], [5.376, 3.749, 12.633], [8.687, 9.427, 12.25], [4.018, 2.026, 9.773], [8.431, 4.084, 11.671], [0.399, 5.994, 8.863], [9.383, 10.363, 11.168], [9.633, 6.908, 12.398], [1.15, 9.719, 9.345], [7.639, 8.849, 15.792], [4.566, 9.791, 5.304], [4.319, 6.324, 5.964], [9.768, 9.466, 15.022], [0.749, 6.214, 10.405], [6.311, 4.916, 21.767], [8.898, 3.163, 22.866], [3.648, 10.165, 22.858], [2.094, 4.948, 18.085], [8.9, 10.162, 22.863], [7.751, 1.416, 23.291], [4.902, 6.664, 21.283], [2.18, 6.665, 21.478], [1.064, 4.916, 21.77], [4.662, 6.655, 19.128], [0.836, 1.587, 19.533], [9.904, 3.165, 19.122], [8.897, 6.661, 22.865], [4.942, 4.918, 23.242], [0.66, 0.977, 15.985], [8.586, 3.413, 17.348], [-0.309, 8.418, 23.232], [7.201, 7.837, 13.122], [3.476, 8.332, 19.453], [1.064, 8.416, 21.762], [5.442, 5.906, 14.259], [7.75, 4.916, 23.294], [3.643, 9.47, 17.291], [-0.309, 4.911, 23.24], [1.383, 10.48, 13.675], [8.84, 1.47, 19.261], [2.008, 8.27, 17.871], [1.876, 1.606, 17.586], [3.466, 1.217, 18.967], [6.313, 8.41, 21.764], [9.991, 4.459, 11.86], [2.177, 3.168, 21.482], [5.901, 1.309, 19.581], [5.927, 3.413, 17.771], [6.075, 8.376, 19.549], [-0.347, 3.158, 21.284], [4.553, 3.052, 19.137], [7.432, 6.662, 21.472], [8.84, 8.418, 19.58], [4.898, 3.174, 21.282], [6.314, 1.416, 21.764], [2.177, 10.166, 21.47], [-0.465, 10.222, 19.193], [4.94, 1.417, 23.231], [6.512, 7.25, 15.377], [4.586, 10.08, 19.2], [7.751, 8.408, 23.291], [6.095, 6.707, 17.296], [7.426, 3.167, 21.477], [2.501, 8.419, 23.289], [0.814, 4.908, 19.651], [3.648, 3.167, 22.868], [0.814, 8.28, 19.61], [1.062, 1.415, 21.764], [8.728, 10.001, 17.67], [2.501, 1.414, 23.289], [8.511, 6.682, 17.711], [-0.35, 10.167, 21.278], [4.942, 8.416, 23.235], [7.546, 8.427, 18.073], [7.362, 4.929, 18.017], [2.5, 4.919, 23.299], [3.649, 6.666, 22.868], [9.943, 6.654, 19.206], [4.9, 10.161, 21.275], [3.56, 4.942, 19.501], [3.381, 1.259, 16.09], [6.126, 5.165, 19.608], [-0.344, 6.661, 21.285], [3.167, 3.302, 17.65], [-0.309, 1.41, 23.238], [7.424, 10.163, 21.482], [3.312, 6.561, 17.509], [5.928, 1.622, 12.033], [1.178, 10.127, 18.015], [8.278, 6.317, 14.803], [7.23, 1.437, 17.547], [7.396, 9.168, 12.662], [3.924, 1.291, 14.954], [0.779, 6.587, 17.647], [0.701, 3.332, 17.512], [4.507, 1.269, 13.848], [4.901, 8.564, 15.46], [9.294, 2.778, 14.974], [3.016, 7.354, 14.028], [8.052, 2.693, 12.301], [7.056, 3.767, 14.807], [7.561, 5.26, 12.595], [4.788, 9.289, 16.615], [8.769, 4.87, 19.462], [8.545, 9.897, 15.467], [5.851, 9.823, 17.393]]}, "run_times": ["melt and quench of 2 cells with the learned potential PET-MAD, 64 runs (164 atoms): 2,577 to 6,967 s each on 4 vCPUs (AMD EPYC, Intel Xeon).", "r²SCAN relaxation, 128 runs (164 atoms): 108 to 1,309 s each on 16 vCPUs (AMD EPYC, Intel Xeon).", "HSE06 single point, 4 runs (164 atoms): 462 to 639 s each on 16 vCPUs (AMD EPYC)."]}